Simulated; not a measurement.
{"material": "amorphous Zr₀.₇Ti₀.₃O₁.₂₂N₀.₅₂ on monolayer WSe₂", "family": "amorphous insulators on monolayer channels", "design": {"channel": "WSe2", "host": "Zr", "guest": "Ti", "share": 0.3, "nitrogen": 0.3}, "what": "one periodic stack of amorphous Zr₀.₇Ti₀.₃O₁.₂₂N₀.₅₂ and monolayer WSe₂, with two interfaces", "formula": "Ti13W12Zr31H8N24O56Se24", "method": "A stack is periodic, with one perfect trigonal prismatic sheet of 12 formula units between the two faces of a film of the insulator. The film was melted and quenched alone by the learned potential PET-MAD, with every mass set to 25 u, and four hydrogens on each face, which extra anions balance (two H₂O in an oxide). Restraints kept it within 21 Å, the anions apart, and each hydrogen on an anion near its face. That potential, with D3's dispersion, laid the sheet on the film and set the stack's height. Then r²SCAN+rVV10 relaxed its atoms for up to about eight steps at Γ, and r²SCAN at one other k-point lined up the sheet and the film's middle by the potentials at their atoms. The insulator's edges are medians over 6 cells of the glass alone, which PET-MAD quenched and r²SCAN relaxed. They are from PBE0 with 1/ε∞ of exact exchange, in one snapshot of PET-MAD's zero-point and 300 K vibrations. The sheet is cut from the 2H crystal, as r²SCAN+rVV10 relaxes that. Its edges are the free sheet's in HSE06, each moved as spin–orbit coupling moves r²SCAN's. The code is our DFT code, but for the crystal, the spin–orbit shifts and the glass's ε∞, which are VASP's.", "check_against_measurements": {"summary": "This method failed its check, against 20 barriers for holes by photoemission on MoS₂ and WS₂ of one or more layers. A change of insulator was 1.31 eV off (root mean square), where 0.5 was allowed and predicting no change gives 1.28. The values were 1.0 eV off, and the worst, one each of TiO₂ and ZnO, 2.5 eV. Three changes of channel on silica were 0.95 eV off, against 0.57. Six conduction edges by internal photoemission were from 0.4 eV too low to 1.4 eV too high. These figures are from before hydrogen was tethered to the anions in the melt. The channel's gap, which the barrier for electrons subtracts, is unchecked, as are the density, the permittivity and the bonds.", "properties": {}}, "caveats": ["The barriers rest on the dipoles of the film's faces, which the potential and the assumed amount of hydrogen set, and the standard errors leave that out. The potential feels no long-range field, and nothing keeps a film unpolarised. So a stack's barriers are for the film's middle, between faces whose own can differ by 2 eV. An insulator that is grown on a sheet may meet it quite differently, and its screening of the sheet's gap isn't included.", "A stack has a gap if r²SCAN gives it over 0.3 eV at its one k-point. The others are averaged in, and the mean is unsound if they are the majority.", "By our own rule, a cell is partly crystallised if its cations' strongest Bragg peak is over half a perfect crystal's. Glassy ones have 0.15 to 0.4 of it, and some lie between.", "The hybrid's gaps of these glasses can miss those of real films by about 2 eV either way. Silica's is 9.9 eV against a measured 8.9 (Afanas'ev and Stesmans, 2000).", "The quick quench leaves defects in some films, such as molecules of water, or silicon with under four anions."], "this_stack": {"electron_barrier_ev": 0.394, "hole_barrier_ev": 1.557, "r2scan_gap_at_one_k_point_ev": 1.78}, "mean_of_all_stacks": {"electron_barrier_ev": 0.474, "hole_barrier_ev": 1.478, "percent_with_a_gap": 100.0}, "partly_crystallised": false, "strongest_bragg_peak_of_the_cations": 0.268, "closest_pair_across_without_hydrogen": {"atoms": "Se–O", "angstrom": 2.78}, "hydrogens_on_no_anion": 0, "oxygens_with_two_or_more_hydrogens": 0, "quench_ps": 14.1, "structure_from_learned_potential": {"lattice_angstrom": [[11.424, 0.0, 0.0], [-5.712, 9.894, 0.0], [0.0, 0.0, 24.349]], "sites_fractional": [["W", 0.1855, 0.6798, 0.067], ["Se", 0.8497, 0.3448, 0.999], ["Se", 0.8518, 0.3455, 0.1351], ["W", 0.3504, 0.0114, 0.0683], ["Se", 0.0178, 0.6801, 0.9991], ["Se", 0.0178, 0.6797, 0.1347], ["W", 0.1844, 0.1824, 0.0662], ["Se", 0.8511, 0.8463, 0.9991], ["Se", 0.8509, 0.8465, 0.1359], ["W", 0.3516, 0.5137, 0.0666], ["Se", 0.0163, 0.1789, 0.998], ["Se", 0.0185, 0.1805, 0.1353], ["W", 0.5184, 0.8462, 0.0672], ["Se", 0.1845, 0.5134, 0.9984], ["Se", 0.1844, 0.5124, 0.135], ["W", 0.5188, 0.3471, 0.0679], ["Se", 0.1847, 0.013, 0.9996], ["Se", 0.1838, 0.0174, 0.1345], ["W", 0.6844, 0.6795, 0.0674], ["Se", 0.3538, 0.3475, 0.9982], ["Se", 0.3511, 0.3474, 0.1354], ["W", 0.8509, 0.0132, 0.0673], ["Se", 0.519, 0.6808, 0.9986], ["Se", 0.5172, 0.6789, 0.1354], ["W", 0.6852, 0.1778, 0.0683], ["Se", 0.3517, 0.847, 0.9989], ["Se", 0.3517, 0.845, 0.1355], ["W", 0.8508, 0.512, 0.0673], ["Se", 0.518, 0.1771, 0.0019], ["Se", 0.5169, 0.1787, 0.136], ["W", 0.0172, 0.8471, 0.0675], ["Se", 0.685, 0.5124, 0.9991], ["Se", 0.6856, 0.5133, 0.1358], ["W", 0.0178, 0.3456, 0.0667], ["Se", 0.6845, 0.0129, 0.9989], ["Se", 0.6844, 0.0114, 0.1365], ["O", 0.5287, 0.1314, 0.4168], ["Ti", 0.9749, 0.4046, 0.3804], ["Zr", 0.9111, 0.683, 0.5923], ["Zr", 0.0261, 0.1586, 0.4812], ["O", 0.543, 0.0786, 0.6249], ["Zr", 0.8433, 0.0568, 0.3646], ["N", 0.2957, 0.4698, 0.6738], ["N", 0.0651, 0.5521, 0.3396], ["O", 0.3057, 0.2221, 0.2858], ["O", 0.2715, 0.0289, 0.4311], ["Zr", 0.9573, 0.8115, 0.3501], ["O", 0.6553, 0.8136, 0.8018], ["O", 0.9138, 0.6934, 0.2843], ["O", 0.3101, 0.3015, 0.3912], ["N", 0.5107, 0.2415, 0.8838], ["O", 0.7884, 0.3477, 0.3555], ["O", 0.9998, 0.9915, 0.785], ["N", 0.1696, 0.2295, 0.5955], ["Zr", 0.1167, 0.478, 0.6788], ["O", 0.5334, 0.3175, 0.3584], ["O", 0.4846, 0.4953, 0.5931], ["N", 0.7125, 0.6544, 0.4851], ["Zr", 0.1025, 0.6937, 0.2696], ["O", 0.8502, 0.136, 0.4401], ["Zr", 0.6573, 0.6965, 0.4096], ["O", 0.3983, 0.2792, 0.7948], ["Zr", 0.4358, 0.2457, 0.4319], ["O", 0.9877, 0.7663, 0.431], ["N", 0.662, 0.0512, 0.3606], ["Ti", 0.6162, 0.1812, 0.3431], ["O", 0.8287, 0.6107, 0.6732], ["Zr", 0.1114, 0.8925, 0.4912], ["Ti", 0.9595, 0.1003, 0.739], ["N", 0.8027, 0.1108, 0.757], ["O", 0.041, 0.1035, 0.4033], ["O", 0.6062, 0.5008, 0.2721], ["Ti", 0.3281, 0.3586, 0.7367], ["O", 0.7988, 0.8579, 0.3644], ["O", 0.1874, 0.8723, 0.2269], ["O", 0.9975, 0.2707, 0.6877], ["O", 0.2006, 0.2143, 0.8688], ["Zr", 0.7032, 0.8205, 0.6658], ["N", 0.2455, 0.002, 0.8578], ["O", 0.2438, 0.6526, 0.7177], ["O", 0.2644, 0.6714, 0.2661], ["N", 0.3215, 0.5993, 0.4984], ["Zr", 0.6152, 0.4902, 0.6555], ["O", 0.1495, 0.0881, 0.5066], ["O", 0.3373, 0.7858, 0.5874], ["Ti", 0.2808, 0.1487, 0.5693], ["O", 0.923, 0.4443, 0.723], ["O", 0.3451, 0.9086, 0.6714], ["Ti", 0.4341, 0.7411, 0.4496], ["N", 0.0455, 0.0141, 0.3027], ["Ti", 0.8885, 0.5886, 0.7409], ["N", 0.7665, 0.6005, 0.3745], ["O", 0.5529, 0.5359, 0.8704], ["Ti", 0.203, 0.6419, 0.546], ["N", 0.6534, 0.2714, 0.2657], ["O", 0.0429, 0.7207, 0.7685], ["O", 0.5916, 0.0538, 0.8476], ["O", 0.4301, 0.9001, 0.4635], ["O", 0.4378, 0.3225, 0.6863], ["Zr", 0.6381, 0.0466, 0.4541], ["N", 0.8969, 0.9971, 0.6703], ["Zr", 0.5867, 0.475, 0.5275], ["O", 0.4725, 0.2516, 0.563], ["O", 0.2767, 0.9824, 0.5428], ["Zr", 0.7652, 0.4896, 0.3016], ["Zr", 0.9608, 0.1516, 0.617], ["N", 0.3976, 0.5293, 0.7764], ["O", 0.6321, 0.8703, 0.5928], ["N", 0.1624, 0.8521, 0.3366], ["Zr", 0.2594, 0.5797, 0.3355], ["Ti", 0.4987, 0.8995, 0.6301], ["Zr", 0.3454, 0.9323, 0.3859], ["N", 0.7467, 0.4801, 0.5725], ["N", 0.2899, 0.0394, 0.7504], ["O", 0.9426, 0.8439, 0.5398], ["Ti", 0.4076, 0.6294, 0.7155], ["O", 0.6787, 0.1675, 0.5164], ["Zr", 0.2781, 0.429, 0.5817], ["Zr", 0.7842, 0.2454, 0.7052], ["O", 0.6528, 0.3196, 0.6672], ["Zr", 0.4388, 0.1389, 0.6872], ["O", 0.8844, 0.0473, 0.5407], ["Zr", 0.7501, 0.8348, 0.533], ["O", 0.2764, 0.4251, 0.3001], ["O", 0.1491, 0.3456, 0.4999], ["N", 0.1357, 0.4996, 0.5956], ["N", 0.0908, 0.721, 0.5405], ["O", 0.4208, 0.0529, 0.3185], ["N", 0.5968, 0.6315, 0.7036], ["Zr", 0.2378, 0.8323, 0.743], ["Zr", 0.6701, 0.2613, 0.5819], ["Zr", 0.1447, 0.2273, 0.336], ["N", 0.632, 0.8434, 0.4627], ["O", 0.9227, 0.5016, 0.2452], ["Zr", 0.4496, 0.0937, 0.82], ["Zr", 0.6115, 0.9601, 0.7838], ["Ti", 0.1814, 0.0985, 0.7953], ["O", 0.5751, 0.134, 0.7437], ["N", 0.4469, 0.5886, 0.3989], ["O", 0.7471, 0.5586, 0.7813], ["Zr", 0.2373, 0.0118, 0.2814], ["O", 0.9439, 0.47, 0.4446], ["O", 0.1521, 0.4069, 0.3957], ["Ti", 0.2315, 0.878, 0.6081], ["Zr", 0.4428, 0.4043, 0.3162], ["Ti", 0.299, 0.4467, 0.4467], ["N", 0.1562, 0.2285, 0.7525], ["O", 0.8122, 0.2227, 0.6221], ["O", 0.3912, 0.8811, 0.7916], ["N", 0.5417, 0.8449, 0.6952], ["O", 0.0771, 0.7779, 0.6458], ["O", 0.3451, 0.7511, 0.3827], ["O", 0.9674, 0.2337, 0.3272], ["Zr", 0.8269, 0.5547, 0.4445], ["Zr", 0.4181, 0.3455, 0.8721], ["O", 0.3911, 0.372, 0.4892], ["O", 0.6283, 0.3851, 0.4623], ["Zr", 0.6091, 0.6243, 0.7961], ["O", 0.2643, 0.0597, 0.6333], ["O", 0.7389, 0.7168, 0.602], ["H", 0.003, 0.0009, 0.2642], ["H", 0.9342, 0.4238, 0.243], ["H", 0.5718, 0.2463, 0.2415], ["H", 0.7173, 0.254, 0.2424], ["H", 0.2385, 0.0234, 0.8978], ["H", 0.1412, 0.2507, 0.8644], ["H", 0.1782, 0.9017, 0.8529], ["H", 0.5939, 0.2515, 0.9028]]}, "structure_after_r2scan": {"lattice_angstrom": [[11.424, 0.0, 0.0], [-5.712, 9.894, 0.0], [0.0, 0.0, 24.349]], "sites_fractional": [["W", 0.2011, 0.679, 0.0662], ["Se", 0.8652, 0.3438, 0.9975], ["Se", 0.8678, 0.3447, 0.1344], ["W", 0.3654, 0.0105, 0.0669], ["Se", 0.0335, 0.6792, 0.9979], ["Se", 0.0328, 0.678, 0.1339], ["W", 0.2, 0.1812, 0.0647], ["Se", 0.8664, 0.8449, 0.9977], ["Se", 0.8665, 0.845, 0.1354], ["W", 0.3673, 0.5138, 0.0657], ["Se", 0.0313, 0.1782, 0.9968], ["Se", 0.0344, 0.1797, 0.1344], ["W", 0.5333, 0.8454, 0.0666], ["Se", 0.2003, 0.5129, 0.997], ["Se", 0.2004, 0.5118, 0.1347], ["W", 0.5348, 0.3457, 0.0662], ["Se", 0.1999, 0.012, 0.9982], ["Se", 0.1998, 0.0177, 0.1337], ["W", 0.7001, 0.6781, 0.0664], ["Se", 0.3692, 0.3477, 0.9969], ["Se", 0.3671, 0.3465, 0.1339], ["W", 0.8666, 0.0115, 0.0664], ["Se", 0.5348, 0.6806, 0.9975], ["Se", 0.5331, 0.6782, 0.1351], ["W", 0.7009, 0.1769, 0.0672], ["Se", 0.3671, 0.8458, 0.9975], ["Se", 0.3666, 0.8448, 0.1355], ["W", 0.8659, 0.5109, 0.0661], ["Se", 0.5342, 0.1756, 1.0], ["Se", 0.5322, 0.1776, 0.135], ["W", 0.0331, 0.8463, 0.0666], ["Se", 0.7006, 0.512, 0.9973], ["Se", 0.7006, 0.5115, 0.1352], ["W", 0.0339, 0.3457, 0.0656], ["Se", 0.7, 0.0115, 0.9979], ["Se", 0.7004, 0.0106, 0.1357], ["O", 0.5267, 0.1332, 0.4172], ["Ti", 0.9708, 0.4053, 0.3814], ["Zr", 0.906, 0.6841, 0.593], ["Zr", 0.0221, 0.1604, 0.4811], ["O", 0.5377, 0.0786, 0.6246], ["Zr", 0.8402, 0.0576, 0.3638], ["N", 0.2925, 0.4706, 0.6752], ["N", 0.0608, 0.5515, 0.3398], ["O", 0.3012, 0.2191, 0.2867], ["O", 0.2694, 0.0291, 0.4315], ["Zr", 0.9533, 0.8122, 0.35], ["O", 0.6485, 0.8139, 0.8023], ["O", 0.911, 0.6939, 0.2848], ["O", 0.3072, 0.3044, 0.3923], ["N", 0.4967, 0.2376, 0.8871], ["O", 0.7855, 0.3488, 0.355], ["O", 0.9939, 0.9892, 0.783], ["N", 0.1679, 0.2315, 0.5957], ["Zr", 0.1125, 0.4778, 0.6805], ["O", 0.5303, 0.3186, 0.3594], ["O", 0.4827, 0.4974, 0.5939], ["N", 0.7094, 0.6555, 0.485], ["Zr", 0.0987, 0.6916, 0.2693], ["O", 0.8466, 0.1371, 0.4394], ["Zr", 0.6531, 0.699, 0.41], ["O", 0.3949, 0.2755, 0.7944], ["Zr", 0.4324, 0.2458, 0.4328], ["O", 0.9842, 0.7681, 0.4309], ["N", 0.6565, 0.0511, 0.3609], ["Ti", 0.6129, 0.1821, 0.3431], ["O", 0.8257, 0.611, 0.6739], ["Zr", 0.1067, 0.894, 0.4913], ["Ti", 0.9549, 0.0996, 0.7379], ["N", 0.7962, 0.1068, 0.756], ["O", 0.0365, 0.1034, 0.4032], ["O", 0.6031, 0.498, 0.2707], ["Ti", 0.3254, 0.3567, 0.737], ["O", 0.7954, 0.8594, 0.3646], ["O", 0.1853, 0.8689, 0.2263], ["O", 0.9927, 0.2698, 0.6886], ["O", 0.1957, 0.216, 0.8678], ["Zr", 0.6991, 0.8223, 0.6672], ["N", 0.2383, 0.0027, 0.8575], ["O", 0.2401, 0.652, 0.7193], ["O", 0.2608, 0.67, 0.2667], ["N", 0.317, 0.6013, 0.4993], ["Zr", 0.613, 0.4913, 0.6562], ["O", 0.1453, 0.0898, 0.5062], ["O", 0.3297, 0.7834, 0.5888], ["Ti", 0.2777, 0.1499, 0.5693], ["O", 0.9189, 0.4439, 0.724], ["O", 0.3411, 0.9094, 0.6723], ["Ti", 0.4295, 0.7413, 0.4506], ["N", 0.0411, 0.0133, 0.3026], ["Ti", 0.8853, 0.5884, 0.7414], ["N", 0.7612, 0.6014, 0.3742], ["O", 0.5492, 0.5359, 0.871], ["Ti", 0.1959, 0.6403, 0.5467], ["N", 0.6493, 0.2708, 0.2656], ["O", 0.0392, 0.7222, 0.7687], ["O", 0.5901, 0.0607, 0.8476], ["O", 0.4274, 0.9015, 0.4638], ["O", 0.4334, 0.3231, 0.6858], ["Zr", 0.6346, 0.0482, 0.4546], ["N", 0.8952, 0.999, 0.6687], ["Zr", 0.5829, 0.4775, 0.5276], ["O", 0.4688, 0.251, 0.5626], ["O", 0.2703, 0.982, 0.5438], ["Zr", 0.762, 0.49, 0.301], ["Zr", 0.9577, 0.1546, 0.6168], ["N", 0.3948, 0.5265, 0.7777], ["O", 0.6258, 0.8696, 0.5936], ["N", 0.1598, 0.8523, 0.3365], ["Zr", 0.2559, 0.5796, 0.3361], ["Ti", 0.4926, 0.8986, 0.6307], ["Zr", 0.3438, 0.9333, 0.3856], ["N", 0.7393, 0.4809, 0.575], ["N", 0.2841, 0.0385, 0.7503], ["O", 0.938, 0.8449, 0.539], ["Ti", 0.4037, 0.6284, 0.717], ["O", 0.6778, 0.1704, 0.5164], ["Zr", 0.2757, 0.4303, 0.582], ["Zr", 0.7786, 0.2454, 0.7057], ["O", 0.6483, 0.3186, 0.6681], ["Zr", 0.4348, 0.1389, 0.6873], ["O", 0.8806, 0.0497, 0.5409], ["Zr", 0.7472, 0.8379, 0.5343], ["O", 0.2745, 0.4253, 0.3012], ["O", 0.1468, 0.3477, 0.4999], ["N", 0.1312, 0.4979, 0.5968], ["N", 0.0847, 0.7201, 0.541], ["O", 0.4178, 0.0541, 0.3184], ["N", 0.5951, 0.6339, 0.7047], ["Zr", 0.2339, 0.832, 0.7436], ["Zr", 0.6665, 0.2624, 0.5822], ["Zr", 0.1419, 0.2266, 0.3357], ["N", 0.6287, 0.8434, 0.4635], ["O", 0.9177, 0.5014, 0.2443], ["Zr", 0.4444, 0.0959, 0.8212], ["Zr", 0.6053, 0.9614, 0.7851], ["Ti", 0.1744, 0.0944, 0.7942], ["O", 0.5701, 0.1319, 0.7439], ["N", 0.4416, 0.5907, 0.4005], ["O", 0.7431, 0.5567, 0.7817], ["Zr", 0.2337, 0.0085, 0.2808], ["O", 0.9411, 0.4733, 0.4447], ["O", 0.1471, 0.4065, 0.3959], ["Ti", 0.2265, 0.8784, 0.6089], ["Zr", 0.44, 0.4014, 0.315], ["Ti", 0.2946, 0.4443, 0.4464], ["N", 0.1521, 0.2273, 0.7519], ["O", 0.8068, 0.2233, 0.6227], ["O", 0.3851, 0.8825, 0.7938], ["N", 0.5346, 0.8433, 0.6959], ["O", 0.072, 0.7815, 0.6463], ["O", 0.3382, 0.7504, 0.3839], ["O", 0.9651, 0.2323, 0.3257], ["Zr", 0.8218, 0.5564, 0.4441], ["Zr", 0.411, 0.3468, 0.8714], ["O", 0.3865, 0.3713, 0.4902], ["O", 0.6247, 0.3865, 0.4632], ["Zr", 0.6076, 0.6262, 0.7973], ["O", 0.2628, 0.0616, 0.6338], ["O", 0.7364, 0.7201, 0.6031], ["H", 0.9997, 0.0002, 0.264], ["H", 0.9279, 0.4226, 0.2426], ["H", 0.5672, 0.2438, 0.2415], ["H", 0.7122, 0.2512, 0.2427], ["H", 0.2281, 0.0247, 0.8969], ["H", 0.1312, 0.2469, 0.8661], ["H", 0.1737, 0.9014, 0.853], ["H", 0.5882, 0.2581, 0.9017]]}, "definitions": "The barrier for holes is the channel's valence edge less the insulator's, and that for electrons is the insulator's conduction edge less the channel's. By our own rule, the glass's valence edge passes over one filled level for every 20 anions, which in oxides usually puts it 0.2 to 0.7 eV under the highest, and with nitrogen can put it further. Its conduction edge passes over up to as many empty levels that are spread over fewer than ten atoms.", "run_times": ["r²SCAN and HSE06 on the channel in our DFT code, 2 runs (3 to 12 atoms): 24 to 45 s each on 16 vCPUs (AMD EPYC, Intel Xeon).", "melt, quench and vibrations of the glass with PET-MAD, 6 runs (104 atoms): 1,508 to 2,267 s each on 4 vCPUs (AMD EPYC).", "r²SCAN relaxation of the glass in our DFT code, 6 runs (104 atoms): 190 to 417 s each on 16 vCPUs (AMD EPYC).", "levels of the glass in our DFT code, once with HSE06 and twice with dielectric-dependent PBE0, 6 runs (104 atoms): 248 to 750 s each on 16 vCPUs (AMD EPYC).", "melt and quench of the film with PET-MAD, 16 runs (132 atoms): 937 to 2,242 s each on 4 vCPUs (AMD EPYC, Intel Xeon).", "relaxation of the sheet on the film with PET-MAD and D3, 16 runs (168 atoms): 488 to 747 s each on 4 vCPUs (AMD EPYC).", "r²SCAN+rVV10 relaxation of the stack in our DFT code, 16 runs (168 atoms): 100 to 163 s each on 16 vCPUs (AMD EPYC)."]}